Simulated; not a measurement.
{"formula": "ZrVO4", "space_group": "P2/c", "property": "surface energy and band edges", "of": {"face": "(0 1 0)", "termination": "2 O, with Zr at 0.81 Å beneath it as cut"}, "method": {"name": "r²SCAN+U (U = 1 eV on V) on a slab, with HSE06 for the band edges that are marked so", "program": "dft", "known_error": "Magnets with a gap are untested, and on ten faces of other crystals ionisation energies were on average 0.8 eV too low in r²SCAN and 0.4 eV off in HSE06, and up to 1.7 and 1.1 too low. No slab in those tests had a U."}, "notes": ["The slab was started in the crystal's magnetic order, and no other was tried at the face.", "The band edges are the crystal's own, and leave out the face's states in the gap.", "The moments are sizes, for each element's outermost atoms, however deep those lie. Each is within a sphere whose radius is about 0.4 of its atom's shortest bond, so a change in that bond at the face changes the value by that alone.", "The cut breaks 16.5 Zr–O (2.21 Å) bonds per nm², for the two new faces together.", "The slab is bare and stoichiometric. A learned potential (PET-OMat) chose its cut and starting positions, from which r²SCAN+U relaxed it, with its middle held. A reconstruction may have been missed.", "The remaining notes are on the crystal's structure and ground state.", "r²SCAN+U can choose the wrong magnetic order, or give one to a crystal that really has none.", "A U can give moments to a compound with one d electron that really has none, as it does the metal SrVO₃, and VO₂, whose ions really pair."], "caution": "Some of these results are doubtful; see the notes after them.", "values": {"surface_energy_J_per_m2": 0.92, "ionisation_energy_eV": 6.42, "electron_affinity_eV": 5.05, "ionisation_energy_hse06_eV": 7.52, "electron_affinity_hse06_eV": 4.59, "gap_at_face_eV": 1.14, "filled_surface_states_above_valence_top_eV": 0.22, "tensile_surface_stress_averaged_over_directions_N_per_m": 1.5, "outer_atoms_move_out_from_slab_middle_A": {"O": 0.02}, "moment_within_spheres_of_topmost_atoms_μB": {"V": 0.72}, "their_moment_within_spheres_in_the_crystal_μB": {"V": 0.77}}, "structure": {"cell": {"a": 4.865, "b": 5.153, "c": 5.022, "beta": 97}, "sites": [["Zr", "2e", 0, 0.2387, 0.25], ["V", "2f", 0.5, 0.6963, 0.25], ["O", "4g", 0.2377, 0.0811, 0.5958], ["O", "4g", 0.2548, 0.4345, 0.9836]], "relaxed_in": "r²SCAN+U (U = 1 eV on V)", "starting_structure": "a calculated one from the Alexandria database", "slab": {"atoms": 72, "thickness_A": 15.5, "surface_cell": {"a": 5.02, "b": 9.73, "gamma": 83.0}}}, "ground_state": {"method": "r²SCAN+U", "program": "dft", "energy_above_hull_meV_per_atom": 5, "magnetic_order": "antiferromagnetic"}, "notes_on_the_results": {"notes": ["In HSE06 the crystal and the slab may have their open shells in different states, so its band edges are less sure.", "In the slab's middle, the orbitals that have a U started from the crystal's own filling. Near its faces they went on from a thinner slab's, which had started from that too. The free atoms were slightly shaken. Some or all of the outer V ions ended in another filling than the crystal's. The outer ions' other fillings weren't searched, and one may lie lower."]}, "run_times": {"this_property": ["The learned potential PET-OMat, first guess at the structure, which DFT may not use (24 atoms): 11 s on 4 vCPUs (AMD EPYC).", "The learned potential PET-OMat, screening and relaxations of candidate slabs, 4 runs: from 75 s (at most 96 atoms, 1 face) to 7.1 min (at most 96 atoms, 10 faces) on 16 vCPUs, summing to 13 min.", "r²SCAN+U relaxation in a fixed cell, 9 runs (spin-polarised): from 34 s (24 atoms, 48 k-points, 6 steps) to 6.9 min (144 atoms, 6 k-points, cell with vacuum, 7 steps) on 16 vCPUs, summing to 35 min.", "r²SCAN+U single point, 12 runs (spin-polarised): from 11 s (24 atoms, 60 k-points) to 4.2 min (120 atoms, 12 k-points, cell with vacuum) on 16 vCPUs (AMD EPYC), summing to 15 min.", "r²SCAN+U single point with band energies, 3 runs (spin-polarised, cell with vacuum): from 4.0 min (72 atoms, 12 k-points, bands at 22 k-points) to 12 min (144 atoms, 6 k-points, bands at 17 k-points) on 16 vCPUs, summing to 25 min.", "r²SCAN+U single point with band energies (24 atoms, 36 k-points, bands at 1 k-point, spin-polarised): 27 s on 4 vCPUs (AMD EPYC).", "HSE06 single point with band energies (24 atoms, 36 k-points, bands at 3 k-points, spin-polarised): 66 s on 16 vCPUs (AMD EPYC).", "HSE06 single point (48 atoms, 6 k-points, spin-polarised, cell with vacuum): 43 min on 16 vCPUs (AMD EPYC).", "HSE06 single point (96 atoms, 4 k-points, spin-polarised, cell with vacuum): 97 min on 32 vCPUs (AMD EPYC).", "HSE06 single point, unfinished (72 atoms, 6 k-points, spin-polarised, cell with vacuum): 15 h on 16 vCPUs (AMD EPYC).", "Together these used 327 vCPU-hours.", "These runs were for 3 cuts of its faces together."]}}